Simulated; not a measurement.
{"material": "amorphous SiO₂/largely crystalline HfO₂ with an oxide layer of Dy, at 10.9×10¹⁴ cations/cm²", "family": "thinner and thicker dipole layers between amorphous silica and largely crystalline hafnia", "design": {"dopant": "Dy", "codopant": null, "share": 50, "cations": 12}, "added_cations_1e14_per_cm2": {"Dy": 10.88}, "method": "Learned potentials made this structure. NEP89 quenched the two films, and PET-MAD relaxed them, and then, with every mass set to 25 u, melted the middle of the stack at 5000 K, held it at 3200 K for 4.5 ps, cooled it to 1400 K in 9 ps and then to 100 K, and relaxed it. r²SCAN in our DFT code at 500 eV (PAW, Γ point, dipole correction) then relaxed it for up to 12 steps, towards 0.12 eV/Å. Atoms tagged 0 stayed where the potentials put them, and those tagged 2 moved as one body. The undoped stacks' and crystalline oxides' values were calculated beforehand in our DFT code, with the same PAW files. A threshold shift is the vacuum step of a blank, which is the same stack with a layer of HfO₂, less this stack's. The learned potential is poor for open 4f shells, so it melted Y in place of Dy, and only the DFT relaxation tells the two apart. There Dy is trivalent, with its 4f electrons held in the core, so their levels are left out of the gap. The blank's layer has as many cations as this one. What HSE06 adds to the blank is taken from a blank with eight. No cell was tested for whether bonds still join the silica to the hafnia.", "check_against_measurements": "At this dose the method failed its check. With La, Al and Y, mean shifts from the blank were 0.37 V off, where predicting no shift gives 0.29, though the three came out in the measured order. From the stack with no layer, which wasn't the check's zero, they were 0.20 V off. The measured values were interpolated or scaled from other doses, and the other elements and quantities are unchecked at this one. Measured with Dy alone, in other stacks: about −0.25 V from a 1 nm cap, of which an unknown share reached the interface (Van Elshocht et al., Journal of Vacuum Science and Technology B 27, 209, 2009).", "limits": "There is no silicon channel, gate metal or fixed charge, and the layer was put at the interface by hand. The potentials have no explicit long-range electrostatics. PET-MAD's energies favour large dipoles more than r²SCAN's do, so it probably exaggerates differences between layers. The slab's free faces can set its gap. The melt's height is fixed by an assumed volume for each oxide, which the added thickness mostly repeats.", "note": "This is one small glass. Its step scatters from glass to glass by 0.6 to 1.2 V, depending on the layer, so only the mean of many is a prediction. A state's shares are as our DFT code divides it among the atoms, and another division would give other shares.", "caution": "Some of these results are doubtful; see the notes after them.", "zero_of_the_shifts": "The blank only adds HfO₂ to HfO₂, which should shift nothing, yet its vacuum step lies 0.41 ± 0.05 V from that of the stack with no layer, for an unknown cause. So the zero of these shifts is unsure by about that much, and those from the blank were mostly more negative than the measured ones.", "threshold_shift_of_all_cells_V": {"mean": -0.648, "standard_error": 0.07, "cells": 127, "mean_from_the_stack_with_no_layer": -0.243}, "r2SCAN": {"vacuum_step_hafnia_less_silica_eV": -1.345, "slab_gap_eV": 4.2, "highest_filled_state_shares": {"O": 0.95, "Si": 0.0, "Hf": 0.01, "Dy": 0.03}, "lowest_empty_state_shares": {"O": 0.4, "Si": 0.0, "Hf": 0.6, "Dy": 0.0}, "threshold_shift_V": -0.637, "largest_force_left_eV_per_angstrom": 0.082, "dopants": {"Dy": {"effective_coordination_number": 5.08, "oxygen_bond_angstrom": 2.259, "share_of_its_oxygens_on_Si": 0.52, "share_of_its_oxygens_on_Hf": 0.45}}, "Si_O_Si_bridges": 38, "oxygens_on_one_Si": 20, "O_O_bonds": 0}, "structure_from_the_learned_potentials": {"cell_angstrom": [10.5, 10.5, 31.0], "elements": "O Si O O O O O O O O O O O Si Si Si O O Si Si O O O O Si Si O Si Si O Si O Si O O O O Si O Si Si O O O Si O O O O O Si O O O O O O O Si O Si O Si O O Si Si Si Si O O O Hf O O Hf Hf O O O O O O O O O O O O Hf O O O Hf O Hf O O O O O O Hf O Hf O O Hf Hf Hf O O Hf O O O Hf Hf O O O O Hf O Hf Hf O Hf O Hf O Hf O O Hf Hf O O O Hf O O O Hf O O O Dy O O Dy O O O O Dy O O Dy O Dy O O Dy Dy Dy O O Dy Dy Dy O O Dy", "tags": "011001110001000011001101111100011001001110000010100101100001111000110011111211222221112122211112112122211122112122221122112121221122211222111212111111111111111111111111111111", "positions_angstrom": [[9.02, 7.674, 6.33], [10.077, 2.626, 15.42], [3.723, 6.149, 12.421], [6.569, 7.898, 8.94], [5.704, 0.952, 7.982], [4.826, 4.884, 14.483], [10.475, 8.201, 13.824], [2.493, 1.526, 10.366], [7.184, 9.766, 6.393], [5.627, 4.313, 5.764], [6.888, 3.154, 7.649], [1.087, 3.287, 11.787], [9.786, 10.264, 6.29], [10.114, 6.482, 6.668], [3.222, 9.884, 6.611], [6.782, 3.162, 6.021], [4.774, 7.491, 14.36], [0.234, 1.125, 15.379], [4.653, 4.762, 7.03], [9.652, 3.538, 6.305], [8.011, 0.398, 12.809], [2.707, 4.8, 10.434], [3.261, 10.345, 8.163], [6.025, 2.751, 9.96], [5.654, 9.401, 18.425], [4.125, 5.182, 11.219], [1.684, 9.589, 10.104], [3.876, 6.142, 14.057], [9.175, 4.836, 8.927], [6.327, 1.685, 5.53], [5.993, 0.391, 6.458], [7.045, 10.006, 10.471], [4.61, 8.997, 13.776], [0.166, 2.249, 6.164], [3.303, 5.57, 6.606], [0.827, 6.098, 11.745], [5.41, 5.811, 7.996], [2.508, 6.942, 7.023], [5.963, 9.279, 12.814], [5.964, 2.805, 11.564], [7.797, 8.775, 9.692], [2.224, 7.022, 8.615], [3.272, 8.268, 6.53], [9.987, 6.098, 8.26], [8.67, 9.215, 6.821], [1.891, 0.118, 5.989], [8.777, 8.038, 10.749], [4.352, 3.371, 7.867], [4.716, 3.792, 11.87], [10.084, 5.055, 5.858], [0.534, 0.724, 6.693], [10.181, 4.453, 10.158], [1.067, 7.062, 6.311], [0.584, 0.909, 12.3], [7.011, 8.625, 18.093], [8.748, 9.251, 8.442], [8.274, 3.358, 5.449], [9.363, 3.619, 7.888], [5.638, 2.512, 8.455], [3.197, 9.263, 13.129], [6.666, 0.014, 11.964], [10.485, 8.602, 17.915], [1.139, 4.713, 10.995], [4.597, 10.316, 5.89], [0.81, 0.624, 8.322], [6.348, 6.304, 9.196], [1.91, 1.823, 11.914], [3.691, 10.162, 16.329], [2.168, 0.381, 9.212], [7.698, 5.417, 9.191], [5.644, 1.259, 11.97], [5.389, 5.919, 10.472], [0.302, 7.981, 19.876], [6.958, 5.99, 20.936], [8.374, 6.488, 18.6], [2.055, 0.865, 25.118], [2.136, 10.266, 21.404], [4.123, 3.762, 17.141], [3.804, 7.264, 25.55], [3.804, 10.071, 25.491], [7.302, 10.073, 25.498], [7.305, 2.014, 25.549], [3.804, 4.821, 25.496], [5.164, 3.711, 19.666], [9.03, 9.131, 19.904], [3.784, 3.609, 21.985], [9.044, 4.868, 23.542], [5.418, 8.719, 19.927], [9.053, 7.589, 23.735], [9.053, 0.867, 25.121], [5.552, 10.116, 23.537], [2.12, 3.639, 19.857], [1.51, 1.405, 18.74], [3.625, 7.499, 20.128], [3.99, 6.075, 21.454], [2.054, 6.116, 25.123], [9.507, 1.177, 19.374], [0.449, 1.095, 21.482], [9.043, 10.116, 23.536], [7.046, 5.198, 16.548], [7.302, 4.824, 25.504], [5.553, 4.868, 23.541], [5.555, 0.866, 25.122], [9.473, 4.04, 19.612], [5.52, 4.606, 21.409], [2.12, 9.005, 19.792], [3.804, 2.012, 25.548], [0.305, 3.452, 24.023], [0.41, 2.547, 20.03], [2.244, 4.852, 21.414], [2.052, 4.863, 23.54], [8.451, 5.991, 13.71], [3.806, 8.701, 24.02], [2.055, 2.337, 23.731], [5.554, 7.589, 23.737], [2.051, 10.112, 23.535], [5.515, 4.79, 17.941], [8.888, 4.926, 21.364], [0.302, 10.071, 25.488], [0.305, 7.264, 25.548], [3.744, 1.219, 16.734], [3.625, 0.922, 20.763], [0.305, 8.701, 24.018], [0.345, 9.002, 21.767], [7.304, 3.457, 24.025], [9.097, 10.439, 21.388], [7.306, 7.265, 25.551], [3.805, 3.452, 24.022], [3.689, 8.897, 21.884], [7.623, 1.528, 18.773], [0.306, 2.012, 25.547], [9.053, 6.118, 25.126], [5.556, 2.339, 23.736], [7.31, 3.678, 21.921], [7.562, 7.712, 20.078], [5.555, 6.117, 25.126], [9.054, 2.34, 23.734], [0.303, 4.822, 25.494], [5.799, 0.501, 18.765], [8.802, 4.737, 17.636], [0.299, 3.942, 21.823], [2.054, 7.586, 23.733], [7.446, 0.995, 20.867], [7.304, 8.706, 24.022], [8.573, 2.464, 14.709], [2.424, 6.029, 14.702], [7.252, 3.369, 18.212], [8.713, 7.84, 16.778], [4.826, 10.026, 15.084], [7.354, 3.304, 12.225], [5.539, 10.476, 21.37], [2.861, 1.832, 13.205], [9.966, 3.131, 16.948], [4.344, 9.209, 17.515], [7.914, 8.966, 15.093], [1.319, 9.938, 13.932], [2.191, 9.744, 15.974], [4.641, 6.404, 18.766], [9.406, 2.378, 12.617], [8.25, 0.634, 17.112], [3.94, 2.82, 15.027], [9.769, 5.922, 16.314], [1.741, 6.495, 20.241], [0.162, 0.281, 17.475], [7.003, 4.397, 14.434], [7.258, 0.605, 15.129], [9.445, 6.771, 20.926], [7.393, 8.946, 21.852], [0.292, 5.957, 14.271], [0.797, 7.734, 10.036], [3.589, 2.203, 18.804], [5.948, 2.389, 14.866], [0.188, 3.624, 14.29], [8.413, 8.056, 13.174]]}, "structure_after_r2SCAN": {"cell_angstrom": [10.5, 10.5, 31.0], "elements": "O Si O O O O O O O O O O O Si Si Si O O Si Si O O O O Si Si O Si Si O Si O Si O O O O Si O Si Si O O O Si O O O O O Si O O O O O O O Si O Si O Si O O Si Si Si Si O O O Hf O O Hf Hf O O O O O O O O O O O O Hf O O O Hf O Hf O O O O O O Hf O Hf O O Hf Hf Hf O O Hf O O O Hf Hf O O O O Hf O Hf Hf O Hf O Hf O Hf O O Hf Hf O O O Hf O O O Hf O O O Dy O O Dy O O O O Dy O O Dy O Dy O O Dy Dy Dy O O Dy Dy Dy O O Dy", "tags": "011001110001000011001101111100011001001110000010100101100001111000110011111211222221112122211112112122211122112122221122112121221122211222111212111111111111111111111111111111", "positions_angstrom": [[9.02, 7.674, 6.33], [10.165, 2.711, 15.224], [3.711, 6.19, 12.355], [6.569, 7.898, 8.94], [5.704, 0.952, 7.982], [4.944, 4.993, 14.365], [10.558, 8.259, 13.681], [2.547, 1.554, 10.302], [7.184, 9.766, 6.393], [5.627, 4.313, 5.764], [6.888, 3.154, 7.649], [1.174, 3.325, 11.699], [9.786, 10.264, 6.29], [10.114, 6.482, 6.668], [3.222, 9.884, 6.611], [6.782, 3.162, 6.021], [4.794, 7.579, 14.267], [0.329, 1.216, 15.176], [4.653, 4.762, 7.03], [9.652, 3.538, 6.305], [8.064, 0.489, 12.664], [2.76, 4.814, 10.347], [3.261, 10.345, 8.163], [6.001, 2.787, 9.949], [5.812, 9.542, 18.165], [4.137, 5.193, 11.188], [1.693, 9.608, 10.121], [3.933, 6.21, 13.984], [9.175, 4.836, 8.927], [6.327, 1.685, 5.53], [5.993, 0.391, 6.458], [7.06, 10.059, 10.376], [4.661, 9.065, 13.631], [0.166, 2.249, 6.164], [3.303, 5.57, 6.606], [0.879, 6.121, 11.639], [5.41, 5.811, 7.996], [2.508, 6.942, 7.023], [6.025, 9.299, 12.684], [5.965, 2.834, 11.548], [7.786, 8.786, 9.664], [2.224, 7.022, 8.615], [3.272, 8.268, 6.53], [9.987, 6.098, 8.26], [8.67, 9.215, 6.821], [1.891, 0.118, 5.989], [8.777, 8.05, 10.704], [4.352, 3.371, 7.867], [4.703, 3.804, 11.882], [10.084, 5.055, 5.858], [0.534, 0.724, 6.693], [10.178, 4.438, 10.156], [1.067, 7.062, 6.311], [0.597, 0.961, 12.16], [7.158, 8.763, 17.805], [8.748, 9.251, 8.442], [8.274, 3.358, 5.449], [9.363, 3.619, 7.888], [5.638, 2.512, 8.455], [3.251, 9.307, 12.968], [6.706, 0.063, 11.872], [10.653, 8.721, 17.632], [1.193, 4.731, 10.9], [4.597, 10.316, 5.89], [0.81, 0.624, 8.322], [6.348, 6.304, 9.196], [1.947, 1.85, 11.832], [3.78, 10.3, 16.142], [2.168, 0.381, 9.212], [7.698, 5.417, 9.191], [5.658, 1.284, 11.936], [5.433, 5.905, 10.486], [0.479, 8.136, 19.584], [7.144, 6.186, 20.671], [8.526, 6.636, 18.338], [2.239, 1.066, 24.808], [2.307, 10.461, 21.088], [4.248, 3.9, 16.9], [3.988, 7.465, 25.24], [3.988, 10.272, 25.18], [7.487, 10.274, 25.188], [7.49, 2.215, 25.238], [3.989, 5.022, 25.186], [5.332, 3.903, 19.383], [9.211, 9.316, 19.589], [3.966, 3.807, 21.677], [9.228, 5.069, 23.232], [5.607, 8.87, 19.669], [9.237, 7.79, 23.424], [9.238, 1.068, 24.81], [5.737, 10.317, 23.227], [2.28, 3.822, 19.552], [1.688, 1.519, 18.545], [3.785, 7.685, 19.814], [4.166, 6.271, 21.137], [2.239, 6.317, 24.812], [9.679, 1.349, 19.123], [0.622, 1.289, 21.227], [9.227, 10.318, 23.226], [7.201, 5.333, 16.305], [7.486, 5.025, 25.194], [5.737, 5.069, 23.231], [5.74, 1.067, 24.812], [9.628, 4.205, 19.345], [5.702, 4.811, 21.112], [2.275, 9.193, 19.482], [3.988, 2.213, 25.238], [0.489, 3.653, 23.712], [0.576, 2.722, 19.763], [2.427, 5.036, 21.104], [2.236, 5.064, 23.23], [8.548, 6.046, 13.529], [3.99, 8.902, 23.709], [2.239, 2.538, 23.421], [5.739, 7.79, 23.427], [2.236, 10.313, 23.225], [5.643, 4.948, 17.659], [9.058, 5.114, 21.078], [0.486, 10.272, 25.178], [0.489, 7.465, 25.238], [3.841, 1.359, 16.52], [3.814, 1.11, 20.496], [0.489, 8.902, 23.708], [0.519, 9.186, 21.461], [7.488, 3.658, 23.715], [9.282, 10.618, 21.082], [7.49, 7.466, 25.241], [3.989, 3.654, 23.712], [3.854, 9.089, 21.572], [7.792, 1.674, 18.508], [0.49, 2.213, 25.237], [9.237, 6.319, 24.815], [5.741, 2.54, 23.426], [7.486, 3.864, 21.614], [7.739, 7.896, 19.802], [5.74, 6.318, 24.816], [9.239, 2.542, 23.424], [0.487, 5.023, 25.183], [5.973, 0.643, 18.484], [8.942, 4.875, 17.403], [0.481, 4.129, 21.526], [2.238, 7.787, 23.423], [7.614, 1.161, 20.582], [7.488, 8.907, 23.712], [8.654, 2.54, 14.541], [2.504, 6.039, 14.657], [7.397, 3.501, 17.939], [8.881, 7.97, 16.527], [4.897, 10.129, 14.897], [7.381, 3.362, 12.115], [5.713, 10.644, 21.073], [2.866, 1.808, 13.137], [10.114, 3.238, 16.746], [4.448, 9.359, 17.33], [7.972, 9.064, 14.89], [1.39, 10.021, 13.772], [2.277, 9.877, 15.814], [4.801, 6.586, 18.458], [9.457, 2.467, 12.443], [8.419, 0.745, 16.876], [4.022, 2.926, 14.837], [9.918, 6.044, 16.089], [1.916, 6.667, 19.936], [0.331, 0.402, 17.262], [7.102, 4.476, 14.252], [7.344, 0.697, 14.95], [9.618, 6.956, 20.638], [7.583, 9.134, 21.552], [0.393, 6.019, 14.1], [0.789, 7.756, 10.017], [3.742, 2.375, 18.563], [6.024, 2.474, 14.653], [0.236, 3.709, 14.077], [8.5, 8.101, 13.031]]}, "notes_on_the_results": {"known_limit": "Where our DFT code holds a lanthanide's 4f shell in the core, it uses pslibrary's PAW files with an added f projector. That projector was set by agreement with VASP, so a repeat in VASP isn't wholly independent. "}, "run_times": ["melt and quench of 2 cells with the learned potential PET-MAD, 64 runs (174 atoms): 2,479 to 5,408 s each on 4 vCPUs (AMD EPYC, Intel Xeon).", "r²SCAN relaxation in our DFT code, 127 runs (174 atoms): 151 to 1,354 s each on 16 vCPUs (AMD EPYC, Intel Xeon).", "HSE06 single point in our DFT code, 4 runs (174 atoms): 646 to 1,273 s each on 16 vCPUs (AMD EPYC, Intel Xeon)."]}